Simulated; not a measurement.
{"formula": "Li2Ag2MgF6", "space_group": "C2/m", "property": "refractive index and optical absorption", "method": {"name": "r²SCAN by independent particles, moved to HSE06's gap, without excitons, local fields, phonons or spin–orbit coupling", "program": "dft", "known_error": "In our tests on 54 crystals with direct gaps over 1.2 eV, it missed the refractive index measured below the gap by 3% on average, while Abbe numbers were about a quarter too high, and absorption near the edge was often only half the measured."}, "notes": ["The onsets rest on HSE06's gap, which is too narrow in such halides, and leave out excitons, which lower a real edge and so take back part of that error. In our tests on five, that gap lay from 1.5 eV under the measured edge of absorption to 0.3 above it.", "The remaining notes are on the crystal's structure and ground state.", "r²SCAN puts Cu's and Ag's filled d levels too high, so such a compound's gap is typically 1 to 2 eV too narrow, and can close."], "caution": "Some of these results are doubtful; see the notes after them.", "structure": {"cell": {"a": 5.143, "b": 8.777, "c": 6.088, "beta": 109.1}, "sites": [["Li", "4g", 0, 0.3353, 0], ["Ag", "4h", 0, 0.174, 0.5], ["Mg", "2a", 0, 0, 0], ["F", "4i", 0.2524, 0, 0.8163], ["F", "8j", 0.2289, 0.1664, 0.1853]], "relaxed_in": "r²SCAN", "starting_structure": "a calculated one from the Alexandria database"}, "values": {"refractive_index_at_long_wavelengths": 1.56, "electronic_permittivity": 2.43, "refractive_index_at_589_nm": 1.57, "refractive_index_at_589_nm_by_polarisation": {"along b": 1.57, "at 38° from c": 1.57, "at 19° from a": 1.58}, "birefringence_at_long_wavelengths": 0.016, "birefringence_at_589_nm": 0.018, "abbe_number": 52, "onset_of_direct_absorption_at_1_per_μm_eV": 4.86, "onset_above_band_gap_eV": 0.72, "onset_of_direct_absorption_at_10_per_μm_eV": 6.55, "direct_absorption_at_589_nm_per_μm": 0, "efficiency_of_an_ideal_solar_cell_0.5_μm_thick_by_direct_absorption_percent": 0.0}, "ground_state": {"method": "r²SCAN", "program": "dft", "energy_above_hull_meV_per_atom": 41, "magnetic_order": "none"}, "notes_on_the_results": {"notes": ["Every transition is moved up by 1.50 eV, which makes the least direct gap 4.30 eV, as in HSE06. The band gap in HSE06 is 4.14 eV, and without phonons nothing is absorbed between the two.", "The transition across r²SCAN's least direct gap, at Γ, is forbidden or nearly so: its Kane energy 2|p|²/m is under 0.01 eV. The first transition at that point whose mean Kane energy is 1 eV or more lies 2.10 eV higher.", "Direct absorption that is under 1 per μm, but can still matter in a thick piece, begins at the least direct gap of 4.30 eV.", "Some polarisation reaches 1 per μm at 4.68 eV, and at 5.20 eV all of them do, a spread of 0.51 eV. The first polarisation lies at 34° from c and the last along a, 76° apart.", "Up to 11 eV, the mean ε₂, smoothed by 0.1 eV, has a peak of 1.7 at 9.7 eV.", "Spin–orbit coupling, which is left out, narrows the band gap by 0.08 eV, and may move the onsets by as much."]}, "run_times": {"this_property": ["HSE06 single point with band energies (11 atoms, 84 k-points, bands at 4 k-points): 17 s on 16 vCPUs (Intel Xeon).", "r²SCAN single point with independent-particle optics (11 atoms, 135 k-points, 79 bands, k·p interpolation between the k-points): 75 s on 4 vCPUs (Intel Xeon).", "r²SCAN single point with independent-particle optics (11 atoms, 135 k-points, 1 k-point for the optics, 17 empty bands): 28 s on 4 vCPUs (Intel Xeon).", "Together these used 11 vCPU-minutes."]}}